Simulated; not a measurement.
{"kind": "a ferroelectric domain wall in a random alloy", "material": "Al₀.₇₀₄Sc₀.₂₉₆N", "phase": "wurtzite (P6₃mc), whose non-polar parent has flat hexagonal layers. That phase is assumed, and needn't be the stable one, nor switch in practice", "condition": "on its own relaxed lattice", "wall": "180° wall on (10-10), the zigzag inversion boundary IDB*", "method": "Plane-wave PAW DFT at 0 K, with no applied field and no zero-point energy, in the DFT code, whose builds are named with the runs below. The main method is r²SCAN+rVV10, on whose forces the structures were relaxed. The periodic cell has 216 sites and two walls, and is 25 Å long. It holds one random arrangement (number 1), with the guests spread evenly over the planes, and its lattice is the single domain's, relaxed in the host's shape. The wall's energy is the mean of four walls, from two cells in which the domains have changed places, so that the alloy's local preference for either domain cancels. One wall was then put at four places, 2.8 Å apart, which climbing elastic bands join, with the wall held flat, so that all the rows of atoms in one plane reverse together. A wall that moves row by row meets lower barriers. The learned potential PET-MAD proposed starts and steps. It relaxed 6 shaken copies of each single domain, 11 of each place of the wall and several starting paths for each band, and DFT tried the lowest. A copy of a single domain in which a row had reversed wasn't counted, though in a rich alloy one can be lower. The values in r²SCAN, PBEsol, LDA and HSE06 are single points on the main method's structures, stretched as each one's lattice of the pure host is, which tend to agree better than separate relaxations would. In a rich alloy the pure host's stretch leaves the other methods under stress. The DFT code's energies are on a shifted 2×2×1 k-mesh, at a cutoff of 540 eV (510 in HSE06). Its search for lower electronic states was on for each of those points, which were closed shells, without spin.", "numerical_checks": "One arrangement in a small cell is only a sample. Along one series of AlScN the wall's energy strayed from a smooth trend by up to about 20%. Barriers hold only for the cell that is named, since in AlN eight lone defects' effects on one changed by 100% of their mean size, on average, in a cell of twice the area.", "series": ["The 180° wall on (10-10), the zigzag inversion boundary IDB*, in AlN alloyed with Sc, in arrangement 1, changing the share of its Al that is replaced", "The 180° wall on (10-10), the zigzag inversion boundary IDB*, in AlN with about 29% of its Al replaced, in arrangement 1, changing the guests"], "lab_check": "No measured barrier or binding energy was found, nor any directly measured wall energy, so those are unchecked. The main method met five of six marks on walls' structure and gap, which were set beforehand. At GaN's (10-10) wall one domain's Ga layers lie 7.5 pm along c from the other's N layers, against a measured 8 ± 1 (7% less), and the wall expands by 4.7 pm, against 0 ± 4, which is the miss (1.7% of the planes' spacing; Labat et al., doi:10.1021/acsnano.5b03857). That plane is lower than (11-20), as is seen. The gap there is unchanged within 0.4%, where luminescence suggests a fall of 0.55% (arXiv:1607.04036). That met its mark only barely, so small changes of a gap shouldn't be trusted. In GaN with 31% Sc, the steps between facing columns are 2% larger for the metals, and 15% smaller for N, than those imaged in a film that its authors modelled at that share (arXiv:2312.08645).", "wall_energy_mJ_per_m2": {"r²SCAN+rVV10": 170, "r²SCAN": 162, "PBEsol": 158, "LDA": 167, "HSE06": 158}, "mean_barrier_of_the_three_steps_in_both_directions_mJ_per_m2": {"r²SCAN+rVV10": 374, "r²SCAN": 375, "PBEsol": 335, "LDA": 352, "HSE06": 368}, "agreement": "The methods agree on the sign of the wall's energy, and span 7% of the largest value. The methods agree on the sign of the mean barrier to one step of the wall, and span 11% of the largest value.", "frame": "The wall lies in the xy plane, with the domain A above it and B below, and a step moves it upwards, so that B grows. From the non-polar parent, A's cations are shifted against its anions towards +x, and B's towards −x, and at a 90° wall both towards +z as well. A row is a line of atoms along x.", "steps": [{"band": 1, "cations_in_the_rows_that_reverse": {"Al": 9, "Sc": 3}, "barrier_upwards_and_downwards_eV": {"r²SCAN+rVV10": [2.164, 2.739], "r²SCAN": [2.178, 2.75], "PBEsol": [1.96, 2.454], "LDA": [2.016, 2.527], "HSE06": [2.142, 2.717]}}, {"band": 2, "cations_in_the_rows_that_reverse": {"Al": 8, "Sc": 4}, "barrier_upwards_and_downwards_eV": {"r²SCAN+rVV10": [2.199, 2.017], "r²SCAN": [2.22, 2.034], "PBEsol": [1.992, 1.823], "LDA": [2.042, 1.875], "HSE06": [2.185, 1.991]}}, {"band": 3, "cations_in_the_rows_that_reverse": {"Al": 9, "Sc": 3}, "barrier_upwards_and_downwards_eV": {"r²SCAN+rVV10": [2.372, 2.133], "r²SCAN": [2.366, 2.124], "PBEsol": [2.114, 1.909], "LDA": [2.204, 1.997], "HSE06": [2.303, 2.053]}}], "in_r²SCAN+rVV10": {"lattice_Å": {"a": 3.245, "c": 4.992}, "shift_between_the_domains_as_a_share_of_the_pure_host's": 0.905, "wall's_area_in_the_cell_Å2": 97.2, "pure_host's_wall_energy_mJ_per_m2": 257, "bonds_and_charges": {"about": "An ion's neighbours are the counter-ions within 1.27 times the mean of its three shortest bonds.", "in_a_single_domain": {"Al": {"ions_by_number_of_neighbours": {"4": 76}, "shortest_mean_longest_bond_Å": [1.843, 1.908, 2.008], "least_and_most_Bader_charge": [2.49, 2.5]}, "N": {"least_and_most_Bader_charge": [-2.5, -1.8]}, "Sc": {"ions_by_number_of_neighbours": {"4": 31, "5": 1}, "shortest_mean_longest_bond_Å": [2.008, 2.074, 2.533], "least_and_most_Bader_charge": [1.86, 1.91]}}, "within_2.9_Å_of_the_walls": {"Al": {"ions_by_number_of_neighbours": {"4": 33}, "shortest_mean_longest_bond_Å": [1.843, 1.901, 2.039], "least_and_most_Bader_charge": [2.48, 2.5]}, "N": {"least_and_most_Bader_charge": [-2.51, -1.99]}, "Sc": {"ions_by_number_of_neighbours": {"4": 12, "5": 3}, "shortest_mean_longest_bond_Å": [2.009, 2.098, 2.62], "least_and_most_Bader_charge": [1.87, 1.92]}}}}, "gap_on_the_k-mesh,_which_misses_Γ,_in_a_single_domain_and_with_the_walls_eV": {"r²SCAN+rVV10": [4.03, 3.96], "HSE06": [4.96, 4.87]}, "structure_in_r²SCAN+rVV10": {"about": "The atoms within 2.9 Å of the plane where the domains were joined, in Å.", "cell": [[9.984, 0.0, 0.0], [0.0, 9.736, 0.0], [-0.04, 1.611, 25.311]], "atoms": ["Al -0.367 6.391 -1.892", "N 2.790 6.626 -1.851", "Al -0.336 -0.025 -1.915", "N 2.562 -0.062 -1.885", "Al -0.354 3.345 -1.909", "N 2.811 3.099 -1.951", "Al 4.687 6.479 -1.836", "N 7.731 6.293 -1.951", "Sc 4.680 0.015 -1.797", "N 7.763 0.123 -1.790", "Al 4.684 3.216 -1.882", "N 7.725 3.284 -1.910", "Al 2.059 8.098 -0.990", "N 0.049 8.068 -0.943", "Al 2.057 1.595 -1.130", "N 0.167 1.655 -1.257", "Sc 2.351 4.857 -0.923", "N 0.206 4.867 -0.900", "Sc 7.397 8.072 -0.898", "N 5.277 7.993 -0.891", "Al 7.254 1.714 -0.980", "N 5.358 1.756 -0.908", "Al 7.093 4.800 -1.022", "N 5.095 4.845 -0.977", "Al 0.283 8.056 1.008", "N 2.196 8.011 0.872", "Sc 0.037 1.629 0.847", "N 2.126 1.597 0.729", "Al 0.339 4.940 1.019", "N 2.241 4.991 1.116", "Al 5.336 8.138 0.997", "N 7.225 8.237 1.149", "Al 5.444 1.650 0.946", "N 7.483 1.657 0.955", "Al 5.276 4.831 0.922", "N 7.187 4.718 0.850", "Sc 2.707 9.740 1.840", "N -0.224 9.608 1.985", "Sc 2.716 3.178 1.861", "N -0.211 3.391 1.947", "Al 2.850 6.559 1.870", "N -0.217 6.498 1.916", "Al 7.837 9.787 1.944", "N 4.821 9.808 1.808", "Al 7.861 3.293 1.873", "N 4.805 3.207 1.751", "Sc 7.707 6.414 1.901", "N 4.796 6.486 1.826"]}, "run_times": ["r²SCAN+rVV10 relaxation of the unit cell, with starts or steps proposed by the learned potential PET-MAD, and its Berry phases (4 atoms): 26 s on 8 vCPUs (AMD EPYC).", "r²SCAN+rVV10 relaxations and elastic bands of a clean wall in the DFT code, with starts or steps proposed by the learned potential PET-MAD (36 atoms): 259 s on 8 vCPUs (AMD EPYC).", "r²SCAN+rVV10 single points, with a search for lower electronic states, 2 runs (36 to 216 atoms): 39 to 1,999 s each on 8 vCPUs (AMD EPYC).", "r²SCAN+rVV10 relaxations of the alloy's two single domains, in the DFT code, with starts or steps proposed by the learned potential PET-MAD (216 atoms): 366 s on 8 vCPUs (AMD EPYC).", "r²SCAN+rVV10 relaxations of the alloy with the wall at one place, in the DFT code, with starts or steps proposed by the learned potential PET-MAD, 5 runs (216 atoms): 214 to 235 s each on 8 vCPUs (AMD EPYC).", "r²SCAN+rVV10 elastic bands of one step of the wall, in the DFT code, with starts or steps proposed by the learned potential PET-MAD, 3 runs (216 atoms): 1,450 to 2,147 s each on 8 vCPUs (AMD EPYC).", "r²SCAN relaxation of the unit cell, with starts or steps proposed by the learned potential PET-MAD, and its Berry phases (4 atoms): 22 s on 8 vCPUs (AMD EPYC).", "r²SCAN single points, with a search for lower electronic states (216 atoms): 1,664 s on 8 vCPUs (AMD EPYC).", "PBEsol relaxation of the unit cell, with starts or steps proposed by the learned potential PET-MAD, and its Berry phases (4 atoms): 20 s on 8 vCPUs (AMD EPYC).", "PBEsol single points, with a search for lower electronic states (216 atoms): 390 s on 8 vCPUs (AMD EPYC).", "LDA relaxation of the unit cell, with starts or steps proposed by the learned potential PET-MAD, and its Berry phases (4 atoms): 17 s on 8 vCPUs (AMD EPYC).", "LDA single points, with a search for lower electronic states (216 atoms): 359 s on 8 vCPUs (AMD EPYC).", "HSE06 relaxation of the unit cell, with starts or steps proposed by the learned potential PET-MAD (4 atoms): 19 s on 8 vCPUs (AMD EPYC).", "HSE06 single points, with a search for lower electronic states (216 atoms): 145 s on one H200."]}